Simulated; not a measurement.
{"property": "cleavage", "host": "NiSi", "host_structure": "MnP-type", "plane": "(1 1 1)", "series": ["The cleavage of MnP-type NiSi", "The cleavage of MnP-type crystals on (1 1 1)"], "definition": "The work of separation is the energy to part the crystal at a cut, per unit area, and so is the sum of the two new faces' energies. The rigid one moves the two sides apart with no atom relaxed, and the traction is its slope with the opening. The cut is the one with the lowest relaxed work that was found in the plane's own cell, and the lowest work also counts any wider cell that was searched. Griffith's toughness is the stress intensity at which a sharp mode-I crack on this plane releases the lowest work, by anisotropic elasticity in plane strain. It is given as a range over the directions of the crack's front. It leaves out lattice trapping and plastic flow, so a ductile metal's real toughness is far higher. The z axis is the plane's normal, so a slab's upper face is (1 1 1).", "method": "r²SCAN in VASP 6.6.1 (a patched build), on 56 atoms that are 17.5 Å thick, in a cell of 6.11 × 6.49 Å at 106°, with about 12.5 Å of vacuum once they're apart. The learned potential PET-MAD ranked 21 cuts of the plane's own cell, and searched the lowest for other forms, in 184 relaxations from shakes and bursts of heat. No wider cell was searched. r²SCAN then relaxed the starts that are listed, and every value and structure here is DFT's. No atom was added or removed, and a reconstruction of a longer period would be missed. Proposed forms in which a layer peels off were left out, since in a metastable crystal they begin another phase. So were clean faces on which the search's heat or hard shakes had put an atom on another element's site, or sunk one metal below another, which takes diffusion. The slab's middle, with 12 of its atoms, was held as in the crystal. The rest was relaxed on 14 k-points, and the energy is on 36 k-points, with Methfessel–Paxton smearing of 0.2 eV and, where its faces differ, a dipole correction. A relaxation had that only if the slab has a gap and its two vacuum levels differ by over 1 eV. The closed cell has the same points in the plane, and its cut was opened by lengthening its third vector, with fewer points along that as it opens, which can move the curve's tail by up to 3% of the work. All values are from plane waves to 600 eV and the PAW datasets Ni_sv_GW and Si. Stresses were corrected for the basis's Pulay stress. Moments, parallel on each face, were tried on any d elements among the atoms that lose bonds. A magnetic state is given if it's over 4 meV lower, so where moments are just setting in, a traction can be too high by a few per cent of the peak. PBEsol, RPBE and r²SCAN+rVV10 repeated the key energies, and the traction at r²SCAN's peak, as single points on its structures, strained to their own lattices, but for r²SCAN+rVV10, which is on r²SCAN's. The other functionals had the starting moments of r²SCAN's magnetic states, and tried no others. Bader's charges are from critic2. Neighbours are listed out to 2.76 Å, or to 1.22 times the nearest one's distance if that is more, and gaps are those on the k-mesh. There is no spin–orbit coupling, zero-point motion or temperature.", "known_errors": "The main method missed its check against published measurements, most of them taken from abstracts or at second hand: Griffith's toughness was off by 64% (1.3 MPa√m) at the median of 12 measured planes of metallic crystals, and too low in 9, as plastic flow adds to the real one, and the order was right in 60% of the pairs whose measurements differ by over 30%. The plane of lowest toughness was one that is seen to cleave most readily in 36 of 47 crystals. In a sample of planes, a finer k-mesh or a thicker slab moved the work by under 1%, but by 3% where a face reconstructs deeply. Single points in a second code, our DFT code, on the same structures gave most works within 2%, and all within about 4%. With dispersion a slab still attracts its images: twice the vacuum raised such functionals' works by up to 0.013 J/m², which is 3% of a layered crystal's. A harder search of the wider cells was then added wherever a wider form competes, except in metallic elements, but such a plane may have a still lower one. The traction is that of the cut of the lowest rigid work, and on the learned potential another cut's peak is over 10% lower in 4% of planes.", "rigid_work_of_separation_J_per_m2": {"r2SCAN": 4.21, "PBEsol": 4.42, "RPBE": 3.35, "r2SCAN+rVV10": 4.78}, "relaxed_work_of_separation_J_per_m2": {"r2SCAN": 3.63, "PBEsol": 3.89, "RPBE": 2.9, "r2SCAN+rVV10": 4.18}, "agreement_on_the_lowest_work": "The methods span 1.28 J/m², or 35% of their mean size.", "peak_traction_GPa": {"r2SCAN": 30.8, "PBEsol": 32.1, "RPBE": 26.4, "r2SCAN+rVV10": 32.2}, "agreement_on_the_traction": "The methods span 5.8 GPa, or 19% of their mean size.", "opening_at_the_peak_r2SCAN_ang": 0.53, "Griffith_toughness_r2SCAN_MPa_sqrt_m": [0.93, 1.05], "stiffness_along_the_normal_r2SCAN_GPa": 351, "cut": {"bonds_broken_in_the_cell": "4 Ni–Si of 2.30 Å, 2 Ni–Si of 2.36 Å, 4 Ni–Si of 2.39 Å, 2 Ni–Ni of 2.64 Å, 2 Si–Si of 2.65 Å, 2 Ni–Ni of 2.69 Å", "outermost_atoms": "1 Ni on both faces", "gap_between_its_atomic_planes_ang": 0.27, "bonds_broken_per_nm2": 42.1, "rigid_work_per_broken_bond_r2SCAN_eV": 0.63}, "perfect_crystal_r2SCAN": {"space_group": "Pnma (62)", "conventional_cell_to_which_the_indices_refer": {"a_ang": 5.11, "b_ang": 3.347, "c_ang": 5.561}, "atoms": [{"element": "Ni", "neighbours_ang": "1 Si at 2.264, 2 Si at 2.304, 1 Si at 2.363, 2 Si at 2.389, 2 Ni at 2.644, 2 Ni at 2.686", "bader_charge_e": -0.55}, {"element": "Si", "neighbours_ang": "1 Ni at 2.264, 2 Ni at 2.304, 1 Ni at 2.363, 2 Ni at 2.389, 2 Si at 2.646", "bader_charge_e": 0.55}]}, "rigid_opening_r2SCAN": {"columns": ["opening_ang", "energy_J_per_m2", "traction_GPa"], "rows": ["0 | 0.0 | 0.04", "0.15 | 0.142 | 17.5", "0.3 | 0.481 | 26.8", "0.45 | 0.913 | 30.6", "0.53 | 1.158 | 30.8", "0.6 | 1.373 | 30.7", "0.8 | 1.966 | 28.1", "1.05 | 2.602 | 22.8", "1.4 | 3.237 | 14.1", "1.9 | 3.729 | 6.74", "2.6 | 4.021 | 2.74", "3.6 | 4.163 | 0.73", "apart | 4.213 | –"]}, "starts_on_the_coarser_mesh_r2SCAN": [{"start": "the rigid cut", "work_J_per_m2": 3.63}, {"start": "the rigid cut", "cut": {"bonds_broken_in_the_cell": "1 Ni–Si of 2.26 Å, 4 Ni–Si of 2.30 Å, 1 Ni–Si of 2.36 Å, 4 Ni–Si of 2.39 Å, 2 Ni–Ni of 2.64 Å, 2 Si–Si of 2.65 Å, 2 Ni–Ni of 2.69 Å", "outermost_atoms": "1 Si on the upper face and 1 Ni on the lower", "gap_between_its_atomic_planes_ang": 0.73}, "work_J_per_m2": 3.86}, {"start": "the rigid cut", "cut": {"bonds_broken_in_the_cell": "2 Ni–Si of 2.26 Å, 4 Ni–Si of 2.30 Å, 2 Ni–Si of 2.36 Å, 4 Ni–Si of 2.39 Å, 2 Ni–Ni of 2.64 Å, 2 Si–Si of 2.65 Å, 2 Ni–Ni of 2.69 Å", "outermost_atoms": "1 Si on the upper face and 1 Ni on the lower", "gap_between_its_atomic_planes_ang": 0.21}, "work_J_per_m2": 4.01}, {"start": "a shake of the best", "work_J_per_m2": 3.63, "ended": "as the one given"}], "relaxed_slab_r2SCAN": {"work_function_eV": 4.74, "outermost_atoms_of_either_face": [{"element": "Ni", "depth_ang": 0.0, "moved_outwards_ang": -0.44, "moved_sideways_ang": 0.48, "neighbours_ang": "1 Si at 2.186, 1 Si at 2.235, 1 Si at 2.252, 1 Ni at 2.434, 1 Ni at 2.598, 1 Ni at 2.718", "bader_charge_e": -0.36}, {"element": "Si", "depth_ang": 0.28, "moved_outwards_ang": 0.01, "moved_sideways_ang": 0.3, "neighbours_ang": "1 Ni at 2.235, 1 Ni at 2.275, 1 Ni at 2.339, 1 Ni at 2.377, 1 Ni at 2.469, 1 Si at 2.490", "bader_charge_e": 0.4}, {"element": "Si", "depth_ang": 0.56, "moved_outwards_ang": 0.15, "moved_sideways_ang": 0.47, "neighbours_ang": "1 Ni at 2.186, 1 Ni at 2.204, 1 Ni at 2.400, 1 Ni at 2.428, 1 Si at 2.460, 1 Ni at 2.485", "bader_charge_e": 0.45}, {"element": "Si", "depth_ang": 0.63, "moved_outwards_ang": 0.01, "moved_sideways_ang": 0.12, "neighbours_ang": "1 Ni at 2.274, 1 Ni at 2.304, 1 Ni at 2.362, 1 Ni at 2.387, 1 Si at 2.460, 1 Si at 2.651", "bader_charge_e": 0.33}, {"element": "Ni", "depth_ang": 0.67, "moved_outwards_ang": -0.17, "moved_sideways_ang": 0.31, "neighbours_ang": "1 Si at 2.205, 1 Si at 2.274, 1 Si at 2.339, 1 Si at 2.377, 1 Si at 2.400, 2 Ni at 2.602, 1 Ni at 2.722", "bader_charge_e": -0.51}], "structure": {"cell_ang": [[6.108, 0.0, 0.0], [-1.834, 6.226, 0.0], [0.0, 0.0, 29.7]], "atoms_ang": ["Ni -6.184 4.029 6.694", "Si -4.015 4.490 6.973", "Ni -2.327 2.917 7.360", "Si -3.887 1.263 7.326", "Si -0.149 1.916 7.249", "Ni -1.707 0.398 7.605", "Si 0.101 -1.028 7.672", "Ni 2.315 -0.699 8.529", "Ni -4.681 3.027 8.724", "Si -2.451 3.353 9.519", "Ni -0.720 1.832 9.666", "Si -2.110 0.060 9.851", "Si 1.547 1.059 9.882", "Ni 0.142 -0.706 10.039", "Si 1.851 -2.244 10.232", "Ni 4.100 -1.925 11.016", "Ni -2.866 1.813 11.271", "Si -0.614 2.114 11.957", "Ni 1.111 0.601 12.203", "Si -0.294 -1.163 12.338", "Si 3.362 -0.174 12.403", "Ni 1.950 -1.939 12.539", "Si 3.671 -3.449 12.757", "Ni 5.928 -3.161 13.486", "Ni -1.030 0.579 13.753", "Si 1.227 0.867 14.483", "Ni 2.941 -0.658 14.698", "Si 1.534 -2.426 14.839", "Si 5.198 -1.415 14.901", "Ni 3.791 -3.183 15.043", "Si 5.505 -4.708 15.258", "Ni 7.762 -4.421 15.987", "Ni 0.804 -0.680 16.254", "Si 3.061 -0.393 16.983", "Ni 4.782 -1.902 17.202", "Si 3.370 -3.668 17.337", "Si 7.026 -2.678 17.403", "Ni 5.621 -4.442 17.538", "Si 7.346 -5.955 17.784", "Ni 9.598 -5.654 18.469", "Ni 2.632 -1.916 18.724", "Si 4.881 -1.597 19.509", "Ni 6.591 -3.135 19.701", "Si 5.185 -4.900 19.859", "Si 8.842 -3.901 19.890", "Ni 7.452 -5.673 20.075", "Si 9.183 -7.194 20.222", "Ni 11.413 -6.868 21.016", "Ni 4.417 -3.142 21.211", "Si 6.631 -2.813 22.068", "Ni 8.439 -4.239 22.135", "Si 6.881 -5.757 22.492", "Si 10.619 -5.104 22.415", "Ni 9.059 -6.759 22.380", "Si 10.747 -8.331 22.768", "Ni 12.916 -7.870 23.047"]}}, "run_times": ["r²SCAN relaxation of the crystal, in VASP (8 atoms): 1,353 s on 32 vCPUs (AMD EPYC).", "a search of cuts and their faces on the learned potential PET-MAD (56 atoms): 1,190 s on 16 vCPUs (AMD EPYC).", "r²SCAN relaxation of a slab, in VASP, 4 runs (56 atoms): 1,814 to 24,756 s each on 32 vCPUs (AMD EPYC, Intel Xeon).", "r²SCAN trial of moments, in VASP (56 atoms): 4,802 s on 32 vCPUs (AMD EPYC).", "r²SCAN relaxation of a slab, from a shake, in VASP (56 atoms): 6,199 s on 32 vCPUs (AMD EPYC).", "r²SCAN single point of a slab, in VASP, 5 runs (56 atoms): 1,196 to 12,852 s each on 32 vCPUs (AMD EPYC).", "r²SCAN single point of the closed cell, in VASP (56 atoms): 3,822 s on 32 vCPUs (Intel Xeon).", "r²SCAN single point of a partly opened cut, in VASP, 11 runs (56 atoms): 1,727 to 4,854 s each on 32 vCPUs (AMD EPYC, Intel Xeon).", "PBEsol relaxation of the crystal, in VASP (8 atoms): 310 s on 32 vCPUs (AMD EPYC).", "PBEsol single point of the closed cell, in VASP (56 atoms): 2,273 s on 32 vCPUs (AMD EPYC).", "PBEsol single point of a slab, in VASP, 2 runs (56 atoms): 2,449 to 2,852 s each on 32 vCPUs (AMD EPYC).", "PBEsol single point of a partly opened cut, in VASP (56 atoms): 3,629 s on 32 vCPUs (AMD EPYC).", "RPBE relaxation of the crystal, in VASP (8 atoms): 502 s on 32 vCPUs (AMD EPYC).", "RPBE single point of the closed cell, in VASP (56 atoms): 2,579 s on 32 vCPUs (AMD EPYC).", "RPBE single point of a slab, in VASP, 2 runs (56 atoms): 3,738 to 5,657 s each on 32 vCPUs (Intel Xeon).", "RPBE single point of a partly opened cut, in VASP (56 atoms): 3,515 s on 32 vCPUs (AMD EPYC).", "r²SCAN+rVV10 single point of the closed cell, in VASP (56 atoms): 3,152 s on 32 vCPUs (Intel Xeon).", "r²SCAN+rVV10 single point of a slab, in VASP, 2 runs (56 atoms): 2,364 to 3,391 s each on 32 vCPUs (AMD EPYC).", "r²SCAN+rVV10 single point of a partly opened cut, in VASP (56 atoms): 3,118 s on 32 vCPUs (AMD EPYC).", "r²SCAN phonons and stiffness of the unstrained crystal, in VASP (32 atoms): 7,366 s on 32 vCPUs (AMD EPYC)."]}